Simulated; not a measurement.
{"material": "amorphous B₀.₈Ti₀.₂O₁.₆ on GaN", "family": "amorphous insulators on GaN and silicon carbide", "design": {"channel": "GaN", "host": "B", "guest": "Ti", "share": 0.2, "nitrogen": 0}, "what": "one periodic stack of amorphous B₀.₈Ti₀.₂O₁.₆ and GaN(0001), with two interfaces", "formula": "Ga120Ti10B40H18N120O89", "method": "Quenched from the melt with the learned potential PET-MAD, and partly relaxed in r²SCAN with the channel's inner planes held. The barriers use this stack's line-up, HSE06 edges for the channel, and dielectric-dependent PBE0 edges for the vibrating glass. The channel is two mirrored halves, whose backs are capped with hydrogen and face each other across a gap.", "check_against_measurements": {"summary": "Barriers for holes were compared with 18 photoemission values from three groups, mostly of simple oxides on GaN. A change of insulator within one group's values was 0.63 eV off, against 1.03 eV for predicting no change, but among the metal oxides alone it was hardly better than predicting no change. Barriers for electrons failed the same check (1.6 eV off, no better than no change), and oxynitrides, the interface's own dipole and the other properties are unchecked.", "properties": {"barrier for holes": {"bar": "missed, with an error in a change of 0.63 eV, where 0.5 was allowed and predicting no change gives 1.03", "least_change_taken_as_resolved": "0.65 eV"}}, "failed": {"barrier for electrons": "an error in a change of 1.63 eV, against a bar of 0.50 and 1.60 for predicting no change"}}, "known_limit": "Against 12 measured cases on GaN and SiC, ten of this method's conduction edges were within about 0.8 eV, as often high as low. MgO's was about 3 eV too low, and that of an oxide of Al and Ti 1.5 eV too high. So a change in the barrier for electrons between insulators was no better than predicting none.", "caveats": ["By our own rule, a cell is partly crystallised if its cations' strongest Bragg peak is over half a perfect crystal's. Glassy ones have 0.15 to 0.4 of it, and some lie between.", "The hybrid's gaps of these glasses can miss those of real films by about 2 eV either way. Silica's is 9.9 eV against a measured 8.9 (Afanas'ev and Stesmans, 2000), and MgO's barriers on GaN are 2.3 eV for holes and 0.1 for electrons, against a measured 1.2 and 2.8 (Supardan and colleagues, 2019)."], "quench_ps": 13.8, "partly_crystallised": false, "strongest_bragg_peak_of_the_cations": 0.207, "barriers_ev": {"electrons": 2.327, "holes": 1.909}, "r2scan_gap_at_one_k_point_ev": 2.308, "largest_force_left_ev_angstrom": 0.532, "structure_from_learned_potential": {"lattice_angstrom": [[9.567, 5.524, 0.0], [-9.567, 5.524, 0.0], [0.0, 0.0, 46.579]], "sites_fractional": [["Ga", 0.9956, 0.4971, 0.5986], ["Ga", 0.1669, 0.8283, 0.604], ["Ga", 0.9986, 1.0, 0.6024], ["Ga", 0.1735, 0.3403, 0.6029], ["Ga", 0.3302, 0.6664, 0.5991], ["Ga", 0.3304, 0.1645, 0.5961], ["Ga", 0.4977, 0.5033, 0.6002], ["Ga", 0.6607, 0.8311, 0.604], ["Ga", 0.5063, 0.9971, 0.6032], ["Ga", 0.6638, 0.3346, 0.6021], ["Ga", 0.8414, 0.6672, 0.6007], ["Ga", 0.8363, 0.1727, 0.6038], ["N", 0.1604, 0.6644, 0.5869], ["N", 0.3368, 0.9995, 0.5901], ["N", 0.1656, 0.1685, 0.5887], ["N", 0.3335, 0.5021, 0.5862], ["N", 0.4989, 0.8317, 0.5871], ["N", 0.4961, 0.3335, 0.5881], ["N", 0.6718, 0.6689, 0.5899], ["N", 0.8292, 0.0008, 0.5903], ["N", 0.6678, 0.17, 0.5893], ["N", 0.8281, 0.4954, 0.5865], ["N", 0.007, 0.8387, 0.5883], ["N", 0.0047, 0.3334, 0.5883], ["Ga", 0.1658, 0.6667, 0.5458], ["Ga", 0.3338, 0.9978, 0.5467], ["Ga", 0.165, 0.1671, 0.5461], ["Ga", 0.3327, 0.5, 0.5455], ["Ga", 0.5005, 0.8333, 0.5461], ["Ga", 0.501, 0.3345, 0.5457], ["Ga", 0.668, 0.6681, 0.5471], ["Ga", 0.832, 0.0, 0.5477], ["Ga", 0.6672, 0.1672, 0.5472], ["Ga", 0.8324, 0.4994, 0.5456], ["Ga", 0.0018, 0.8345, 0.5467], ["Ga", 0.0007, 0.3328, 0.5465], ["N", 0.0, 0.5, 0.5329], ["N", 0.1667, 0.8333, 0.5329], ["N", 0.0, 0.0, 0.5329], ["N", 0.1667, 0.3333, 0.5329], ["N", 0.3333, 0.6667, 0.5329], ["N", 0.3333, 0.1667, 0.5329], ["N", 0.5, 0.5, 0.5329], ["N", 0.6667, 0.8333, 0.5329], ["N", 0.5, 0.0, 0.5329], ["N", 0.6667, 0.3333, 0.5329], ["N", 0.8333, 0.6667, 0.5329], ["N", 0.8333, 0.1667, 0.5329], ["Ga", 0.0, 0.5, 0.4908], ["Ga", 0.1667, 0.8333, 0.4908], ["Ga", 0.0, 0.0, 0.4908], ["Ga", 0.1667, 0.3333, 0.4908], ["Ga", 0.3333, 0.6667, 0.4908], ["Ga", 0.3333, 0.1667, 0.4908], ["Ga", 0.5, 0.5, 0.4908], ["Ga", 0.6667, 0.8333, 0.4908], ["Ga", 0.5, 0.0, 0.4908], ["Ga", 0.6667, 0.3333, 0.4908], ["Ga", 0.8333, 0.6667, 0.4908], ["Ga", 0.8333, 0.1667, 0.4908], ["N", 0.1667, 0.6667, 0.4771], ["N", 0.3333, 1.0, 0.4771], ["N", 0.1667, 0.1667, 0.4771], ["N", 0.3333, 0.5, 0.4771], ["N", 0.5, 0.8333, 0.4771], ["N", 0.5, 0.3333, 0.4771], ["N", 0.6667, 0.6667, 0.4771], ["N", 0.8333, 1.0, 0.4771], ["N", 0.6667, 0.1667, 0.4771], ["N", 0.8333, 0.5, 0.4771], ["N", 0.0, 0.8333, 0.4771], ["N", 1.0, 0.3333, 0.4771], ["Ga", 0.1667, 0.6667, 0.4351], ["Ga", 0.3333, 1.0, 0.4351], ["Ga", 0.1667, 0.1667, 0.4351], ["Ga", 0.3333, 0.5, 0.4351], ["Ga", 0.5, 0.8333, 0.4351], ["Ga", 0.5, 0.3333, 0.4351], ["Ga", 0.6667, 0.6667, 0.4351], ["Ga", 0.8333, 1.0, 0.4351], ["Ga", 0.6667, 0.1667, 0.4351], ["Ga", 0.8333, 0.5, 0.4351], ["Ga", 0.0, 0.8333, 0.4351], ["Ga", 1.0, 0.3333, 0.4351], ["N", 0.0, 0.5, 0.4213], ["N", 0.1667, 0.8333, 0.4213], ["N", 0.0, 0.0, 0.4213], ["N", 0.1667, 0.3333, 0.4213], ["N", 0.3333, 0.6667, 0.4213], ["N", 0.3333, 0.1667, 0.4213], ["N", 0.5, 0.5, 0.4213], ["N", 0.6667, 0.8333, 0.4213], ["N", 0.5, 0.0, 0.4213], ["N", 0.6667, 0.3333, 0.4213], ["N", 0.8333, 0.6667, 0.4213], ["N", 0.8333, 0.1667, 0.4213], ["Ga", 0.0, 0.5, 0.3793], ["Ga", 0.1667, 0.8333, 0.3793], ["Ga", 0.0, 0.0, 0.3793], ["Ga", 0.1667, 0.3333, 0.3793], ["Ga", 0.3333, 0.6667, 0.3793], ["Ga", 0.3333, 0.1667, 0.3793], ["Ga", 0.5, 0.5, 0.3793], ["Ga", 0.6667, 0.8333, 0.3793], ["Ga", 0.5, 0.0, 0.3793], ["Ga", 0.6667, 0.3333, 0.3793], ["Ga", 0.8333, 0.6667, 0.3793], ["Ga", 0.8333, 0.1667, 0.3793], ["N", 0.1667, 0.6667, 0.3656], ["N", 0.3333, 1.0, 0.3656], ["N", 0.1667, 0.1667, 0.3656], ["N", 0.3333, 0.5, 0.3656], ["N", 0.5, 0.8333, 0.3656], ["N", 0.5, 0.3333, 0.3656], ["N", 0.6667, 0.6667, 0.3656], ["N", 0.8333, 1.0, 0.3656], ["N", 0.6667, 0.1667, 0.3656], ["N", 0.8333, 0.5, 0.3656], ["N", 0.0, 0.8333, 0.3656], ["N", 1.0, 0.3333, 0.3656], ["H", 0.3333, 1.0, 0.3437], ["H", 0.1667, 0.1667, 0.3437], ["H", 0.3333, 0.5, 0.3437], ["H", 0.5, 0.8333, 0.3437], ["H", 0.6667, 0.6667, 0.3437], ["H", 0.6667, 0.1667, 0.3437], ["H", 0.8333, 0.5, 0.3437], ["H", 0.0, 0.8333, 0.3437], ["H", 1.0, 0.3333, 0.3437], ["Ga", 0.9959, 0.5004, 0.9964], ["Ga", 0.1735, 0.835, 0.9954], ["Ga", 0.9936, 0.9909, 0.0017], ["Ga", 0.1663, 0.3404, 0.999], ["Ga", 0.3327, 0.6683, 0.0011], ["Ga", 0.3296, 0.1648, 0.0009], ["Ga", 0.4979, 0.4996, 0.0015], ["Ga", 0.665, 0.8318, 0.0022], ["Ga", 0.4854, 0.9873, 0.9998], ["Ga", 0.6635, 0.3326, 1.0], ["Ga", 0.8359, 0.67, 0.0015], ["Ga", 0.8326, 0.1596, 0.0003], ["N", 0.1621, 0.6644, 0.0121], ["N", 0.327, 0.0006, 0.0147], ["N", 0.1613, 0.1679, 0.0117], ["N", 0.3347, 0.5011, 0.0143], ["N", 0.4984, 0.8306, 0.0151], ["N", 0.4973, 0.3321, 0.0142], ["N", 0.6654, 0.6636, 0.0145], ["N", 0.8321, 0.9983, 0.0163], ["N", 0.6601, 0.1605, 0.0105], ["N", 0.8308, 0.498, 0.0132], ["N", 0.004, 0.83, 0.0144], ["N", 0.9951, 0.3333, 0.0122], ["Ga", 0.1651, 0.667, 0.0545], ["Ga", 0.3314, 0.9991, 0.0558], ["Ga", 0.1658, 0.1671, 0.055], ["Ga", 0.3337, 0.5004, 0.056], ["Ga", 0.4998, 0.833, 0.0563], ["Ga", 0.4997, 0.3331, 0.056], ["Ga", 0.6669, 0.6665, 0.0562], ["Ga", 0.8335, 1.0, 0.0568], ["Ga", 0.6653, 0.1652, 0.0548], ["Ga", 0.8339, 0.4999, 0.0553], ["Ga", 0.0015, 0.8329, 0.0557], ["Ga", 0.9995, 0.334, 0.0548], ["N", 0.0, 0.5, 0.0695], ["N", 0.1667, 0.8333, 0.0695], ["N", 0.0, 0.0, 0.0695], ["N", 0.1667, 0.3333, 0.0695], ["N", 0.3333, 0.6667, 0.0695], ["N", 0.3333, 0.1667, 0.0695], ["N", 0.5, 0.5, 0.0695], ["N", 0.6667, 0.8333, 0.0695], ["N", 0.5, 0.0, 0.0695], ["N", 0.6667, 0.3333, 0.0695], ["N", 0.8333, 0.6667, 0.0695], ["N", 0.8333, 0.1667, 0.0695], ["Ga", 0.0, 0.5, 0.1115], ["Ga", 0.1667, 0.8333, 0.1115], ["Ga", 0.0, 0.0, 0.1115], ["Ga", 0.1667, 0.3333, 0.1115], ["Ga", 0.3333, 0.6667, 0.1115], ["Ga", 0.3333, 0.1667, 0.1115], ["Ga", 0.5, 0.5, 0.1115], ["Ga", 0.6667, 0.8333, 0.1115], ["Ga", 0.5, 0.0, 0.1115], ["Ga", 0.6667, 0.3333, 0.1115], ["Ga", 0.8333, 0.6667, 0.1115], ["Ga", 0.8333, 0.1667, 0.1115], ["N", 0.1667, 0.6667, 0.1253], ["N", 0.3333, 1.0, 0.1253], ["N", 0.1667, 0.1667, 0.1253], ["N", 0.3333, 0.5, 0.1253], ["N", 0.5, 0.8333, 0.1253], ["N", 0.5, 0.3333, 0.1253], ["N", 0.6667, 0.6667, 0.1253], ["N", 0.8333, 1.0, 0.1253], ["N", 0.6667, 0.1667, 0.1253], ["N", 0.8333, 0.5, 0.1253], ["N", 0.0, 0.8333, 0.1253], ["N", 1.0, 0.3333, 0.1253], ["Ga", 0.1667, 0.6667, 0.1673], ["Ga", 0.3333, 1.0, 0.1673], ["Ga", 0.1667, 0.1667, 0.1673], ["Ga", 0.3333, 0.5, 0.1673], ["Ga", 0.5, 0.8333, 0.1673], ["Ga", 0.5, 0.3333, 0.1673], ["Ga", 0.6667, 0.6667, 0.1673], ["Ga", 0.8333, 1.0, 0.1673], ["Ga", 0.6667, 0.1667, 0.1673], ["Ga", 0.8333, 0.5, 0.1673], ["Ga", 0.0, 0.8333, 0.1673], ["Ga", 1.0, 0.3333, 0.1673], ["N", 0.0, 0.5, 0.181], ["N", 0.1667, 0.8333, 0.181], ["N", 0.0, 0.0, 0.181], ["N", 0.1667, 0.3333, 0.181], ["N", 0.3333, 0.6667, 0.181], ["N", 0.3333, 0.1667, 0.181], ["N", 0.5, 0.5, 0.181], ["N", 0.6667, 0.8333, 0.181], ["N", 0.5, 0.0, 0.181], ["N", 0.6667, 0.3333, 0.181], ["N", 0.8333, 0.6667, 0.181], ["N", 0.8333, 0.1667, 0.181], ["Ga", 0.0, 0.5, 0.223], ["Ga", 0.1667, 0.8333, 0.223], ["Ga", 0.0, 0.0, 0.223], ["Ga", 0.1667, 0.3333, 0.223], ["Ga", 0.3333, 0.6667, 0.223], ["Ga", 0.3333, 0.1667, 0.223], ["Ga", 0.5, 0.5, 0.223], ["Ga", 0.6667, 0.8333, 0.223], ["Ga", 0.5, 0.0, 0.223], ["Ga", 0.6667, 0.3333, 0.223], ["Ga", 0.8333, 0.6667, 0.223], ["Ga", 0.8333, 0.1667, 0.223], ["N", 0.1667, 0.6667, 0.2368], ["N", 0.3333, 1.0, 0.2368], ["N", 0.1667, 0.1667, 0.2368], ["N", 0.3333, 0.5, 0.2368], ["N", 0.5, 0.8333, 0.2368], ["N", 0.5, 0.3333, 0.2368], ["N", 0.6667, 0.6667, 0.2368], ["N", 0.8333, 1.0, 0.2368], ["N", 0.6667, 0.1667, 0.2368], ["N", 0.8333, 0.5, 0.2368], ["N", 0.0, 0.8333, 0.2368], ["N", 1.0, 0.3333, 0.2368], ["H", 0.3333, 1.0, 0.2587], ["H", 0.1667, 0.1667, 0.2587], ["H", 0.3333, 0.5, 0.2587], ["H", 0.5, 0.8333, 0.2587], ["H", 0.6667, 0.6667, 0.2587], ["H", 0.6667, 0.1667, 0.2587], ["H", 0.8333, 0.5, 0.2587], ["H", 0.0, 0.8333, 0.2587], ["H", 1.0, 0.3333, 0.2587], ["O", 0.2849, 0.1446, 0.7241], ["B", 0.2444, 0.3354, 0.8954], ["O", 0.1053, 0.0574, 0.7583], ["O", 0.0911, 0.8176, 0.9588], ["O", 0.3933, 0.5565, 0.7522], ["Ti", 0.6959, 0.3001, 0.889], ["Ti", 0.3074, 0.0529, 0.6951], ["O", 0.6138, 0.8088, 0.6432], ["B", 0.5894, 0.9112, 0.6562], ["O", 0.5859, 0.8978, 0.7354], ["O", 0.535, 0.5349, 0.8377], ["B", 0.0934, 0.6752, 0.7869], ["Ti", 0.7704, 0.6686, 0.8573], ["B", 0.3348, 0.4584, 0.6532], ["O", 0.3707, 0.4985, 0.802], ["O", 0.783, 0.6364, 0.9603], ["O", 0.5453, 0.2441, 0.911], ["B", 0.2491, 0.7649, 0.7055], ["B", 0.7888, 0.0021, 0.9011], ["B", 0.589, 0.3652, 0.665], ["O", 0.0543, 0.8105, 0.9102], ["B", 0.2495, 0.7214, 0.6521], ["B", 0.2426, 0.1362, 0.7521], ["O", 0.9134, 0.5729, 0.6811], ["O", 0.5152, 0.7284, 0.8211], ["O", 0.425, 0.9579, 0.7795], ["O", 0.8462, 0.4202, 0.9124], ["O", 0.5466, 0.7107, 0.7045], ["O", 0.223, 0.8736, 0.7055], ["O", 0.3398, 0.2238, 0.8467], ["O", 0.3503, 0.1714, 0.9613], ["B", 0.1964, 0.1421, 0.8432], ["O", 0.6029, 0.9318, 0.6848], ["O", 0.0294, 0.748, 0.7949], ["O", 0.9642, 0.7669, 0.8628], ["O", 0.9775, 0.5225, 0.957], ["O", 0.893, 0.8523, 0.798], ["O", 0.103, 0.2466, 0.8941], ["O", 0.7704, 0.7506, 0.6776], ["B", 0.9145, 0.3452, 0.6554], ["B", 0.0315, 0.1197, 0.8803], ["Ti", 0.3377, 0.5866, 0.7169], ["B", 0.0773, 0.8138, 0.8794], ["O", 0.2131, 0.3624, 0.6413], ["O", 0.6511, 0.3754, 0.6397], ["O", 0.787, 0.4359, 0.7589], ["O", 0.2077, 0.0622, 0.6645], ["B", 0.3147, 0.4816, 0.775], ["O", 0.3626, 0.5045, 0.681], ["O", 0.5268, 0.4948, 0.9585], ["B", 0.8585, 0.1741, 0.7633], ["B", 0.4733, 0.5896, 0.8198], ["O", 0.448, 0.9463, 0.8641], ["O", 0.6431, 0.9603, 0.8381], ["B", 0.3628, 0.8145, 0.9446], ["O", 0.8675, 0.2247, 0.6418], ["O", 0.9907, 0.0004, 0.6407], ["O", 0.952, 0.4742, 0.6393], ["O", 0.793, 0.1299, 0.9136], ["B", 0.8213, 0.168, 0.9409], ["O", 0.234, 0.6869, 0.6812], ["O", 0.6546, 0.3841, 0.9604], ["O", 0.4663, 0.516, 0.6386], ["B", 0.9322, 0.4792, 0.6971], ["O", 0.8444, 0.0927, 0.9618], ["O", 0.2459, 0.7842, 0.9265], ["B", 0.9089, 0.7403, 0.8046], ["B", 0.5247, 0.8217, 0.9051], ["O", 0.6611, 0.1598, 0.8629], ["O", 0.7825, 0.9159, 0.711], ["O", 0.6804, 0.8448, 0.9638], ["O", 0.6902, 0.3108, 0.7148], ["B", 0.8861, 0.4159, 0.9403], ["O", 0.2101, 0.8603, 0.8712], ["O", 0.5137, 0.2266, 0.678], ["B", 0.8484, 0.8731, 0.6928], ["O", 0.2105, 0.811, 0.6413], ["O", 0.3083, 0.4562, 0.8785], ["O", 0.2339, 0.734, 0.7904], ["O", 0.5414, 0.3223, 0.8027], ["O", 0.9596, 0.2755, 0.7464], ["O", 0.2452, 0.5273, 0.9188], ["O", 0.3696, 0.8941, 0.969], ["B", 0.4753, 0.2618, 0.7777], ["O", 0.9094, 0.6685, 0.6363], ["O", 0.3229, 0.656, 0.961], ["Ti", 0.003, 0.0357, 0.7904], ["B", 0.6598, 0.5106, 0.9589], ["B", 0.1408, 0.8042, 0.9334], ["B", 0.6813, 0.3336, 0.7439], ["B", 0.3209, 0.9072, 0.8527], ["O", 0.8099, 0.6327, 0.8206], ["O", 0.5499, 0.2525, 0.7551], ["O", 0.1872, 0.4008, 0.9617], ["O", 0.1768, 0.3777, 0.7718], ["O", 0.3046, 0.6547, 0.6374], ["O", 0.8291, 0.2835, 0.9533], ["O", 0.0235, 0.55, 0.7732], ["Ti", 0.515, 0.3609, 0.8388], ["B", 0.0619, 0.0023, 0.6643], ["O", 0.4918, 0.0746, 0.7132], ["O", 0.5964, 0.4716, 0.6801], ["O", 0.5502, 0.9903, 0.6404], ["O", 0.7248, 0.1504, 0.7601], ["O", 0.8853, 0.0999, 0.7829], ["Ti", 0.5487, 0.0183, 0.7494], ["B", 0.6268, 0.8291, 0.8369], ["O", 0.1147, 0.0755, 0.8666], ["O", 0.3065, 0.9194, 0.8238], ["O", 0.992, 0.9493, 0.6896], ["O", 0.892, 0.0423, 0.879], ["B", 0.6352, 0.867, 0.7086], ["B", 0.3351, 0.5677, 0.896], ["B", 0.5729, 0.205, 0.7023], ["O", 0.1671, 0.43, 0.7225], ["O", 0.6505, 0.9046, 0.8924], ["B", 0.5871, 0.0211, 0.8552], ["O", 0.4426, 0.6965, 0.8901], ["O", 0.7732, 0.6831, 0.9024], ["O", 0.2995, 0.7282, 0.7282], ["B", 0.1019, 0.3607, 0.7468], ["O", 0.8347, 0.9345, 0.9239], ["O", 0.1334, 0.1297, 0.8176], ["B", 0.2503, 0.5255, 0.948], ["B", 0.9264, 0.5002, 0.7519], ["Ti", 0.4532, 0.2992, 0.9366], ["O", 0.4863, 0.8603, 0.9292], ["Ti", 0.5859, 0.6323, 0.673], ["B", 0.9205, 0.5762, 0.6523], ["O", 0.9274, 0.9264, 0.9653], ["B", 0.8141, 0.946, 0.9549], ["Ti", 0.8778, 0.7836, 0.9304], ["O", 0.6677, 0.4216, 0.8641], ["O", 0.7224, 0.7963, 0.8483], ["B", 0.3243, 0.8706, 0.7981], ["O", 0.9711, 0.5174, 0.7246], ["O", 0.3307, 0.3109, 0.9126], ["O", 0.9268, 0.3646, 0.6842], ["O", 0.336, 0.2081, 0.7739]]}, "structure_after_r2scan": {"lattice_angstrom": [[9.567, 5.524, 0.0], [-9.567, 5.524, 0.0], [0.0, 0.0, 46.579]], "sites_fractional": [["Ga", 0.9963, 0.4961, 0.599], ["Ga", 0.1672, 0.829, 0.6037], ["Ga", 0.0033, 0.9994, 0.6036], ["Ga", 0.1756, 0.3407, 0.6038], ["Ga", 0.3308, 0.6676, 0.6002], ["Ga", 0.3311, 0.1644, 0.5968], ["Ga", 0.498, 0.5033, 0.601], ["Ga", 0.6612, 0.8303, 0.6047], ["Ga", 0.5073, 0.9965, 0.6042], ["Ga", 0.6638, 0.3332, 0.6027], ["Ga", 0.8408, 0.6642, 0.6014], ["Ga", 0.8381, 0.1716, 0.6034], ["N", 0.1609, 0.6637, 0.587], ["N", 0.3381, 0.9996, 0.5902], ["N", 0.167, 0.1697, 0.5886], ["N", 0.3348, 0.5036, 0.5868], ["N", 0.5006, 0.832, 0.5875], ["N", 0.4973, 0.3341, 0.5886], ["N", 0.6722, 0.6683, 0.5902], ["N", 0.8329, 0.9992, 0.5912], ["N", 0.6685, 0.1684, 0.5896], ["N", 0.8283, 0.4933, 0.5867], ["N", 0.0049, 0.8353, 0.5886], ["N", 0.0069, 0.3338, 0.5883], ["Ga", 0.1659, 0.6664, 0.546], ["Ga", 0.3343, 0.9981, 0.5469], ["Ga", 0.1652, 0.1675, 0.5464], ["Ga", 0.3327, 0.5002, 0.546], ["Ga", 0.5005, 0.8333, 0.5465], ["Ga", 0.501, 0.3346, 0.5461], ["Ga", 0.668, 0.668, 0.5474], ["Ga", 0.8327, 0.9996, 0.5481], ["Ga", 0.667, 0.1669, 0.5475], ["Ga", 0.8324, 0.4991, 0.5458], ["Ga", 0.0012, 0.8339, 0.547], ["Ga", 0.0013, 0.3331, 0.5467], ["N", 0.0, 0.5, 0.5329], ["N", 0.1667, 0.8333, 0.5329], ["N", 0.0, 0.0, 0.5329], ["N", 0.1667, 0.3333, 0.5329], ["N", 0.3333, 0.6667, 0.5329], ["N", 0.3333, 0.1667, 0.5329], ["N", 0.5, 0.5, 0.5329], ["N", 0.6667, 0.8333, 0.5329], ["N", 0.5, 0.0, 0.5329], ["N", 0.6667, 0.3333, 0.5329], ["N", 0.8333, 0.6667, 0.5329], ["N", 0.8333, 0.1667, 0.5329], ["Ga", 0.0, 0.5, 0.4908], ["Ga", 0.1667, 0.8333, 0.4908], ["Ga", 0.0, 0.0, 0.4908], ["Ga", 0.1667, 0.3333, 0.4908], ["Ga", 0.3333, 0.6667, 0.4908], ["Ga", 0.3333, 0.1667, 0.4908], ["Ga", 0.5, 0.5, 0.4908], ["Ga", 0.6667, 0.8333, 0.4908], ["Ga", 0.5, 0.0, 0.4908], ["Ga", 0.6667, 0.3333, 0.4908], ["Ga", 0.8333, 0.6667, 0.4908], ["Ga", 0.8333, 0.1667, 0.4908], ["N", 0.1667, 0.6667, 0.4771], ["N", 0.3333, 1.0, 0.4771], ["N", 0.1667, 0.1667, 0.4771], ["N", 0.3333, 0.5, 0.4771], ["N", 0.5, 0.8333, 0.4771], ["N", 0.5, 0.3333, 0.4771], ["N", 0.6667, 0.6667, 0.4771], ["N", 0.8333, 1.0, 0.4771], ["N", 0.6667, 0.1667, 0.4771], ["N", 0.8333, 0.5, 0.4771], ["N", 0.0, 0.8333, 0.4771], ["N", 1.0, 0.3333, 0.4771], ["Ga", 0.1667, 0.6667, 0.4351], ["Ga", 0.3333, 1.0, 0.4351], ["Ga", 0.1667, 0.1667, 0.4351], ["Ga", 0.3333, 0.5, 0.4351], ["Ga", 0.5, 0.8333, 0.4351], ["Ga", 0.5, 0.3333, 0.4351], ["Ga", 0.6667, 0.6667, 0.4351], ["Ga", 0.8333, 1.0, 0.4351], ["Ga", 0.6667, 0.1667, 0.4351], ["Ga", 0.8333, 0.5, 0.4351], ["Ga", 0.0, 0.8333, 0.4351], ["Ga", 1.0, 0.3333, 0.4351], ["N", 0.0, 0.5, 0.4213], ["N", 0.1667, 0.8333, 0.4213], ["N", 0.0, 0.0, 0.4213], ["N", 0.1667, 0.3333, 0.4213], ["N", 0.3333, 0.6667, 0.4213], ["N", 0.3333, 0.1667, 0.4213], ["N", 0.5, 0.5, 0.4213], ["N", 0.6667, 0.8333, 0.4213], ["N", 0.5, 0.0, 0.4213], ["N", 0.6667, 0.3333, 0.4213], ["N", 0.8333, 0.6667, 0.4213], ["N", 0.8333, 0.1667, 0.4213], ["Ga", 0.0, 0.5, 0.3793], ["Ga", 0.1667, 0.8333, 0.3793], ["Ga", 0.0, 0.0, 0.3793], ["Ga", 0.1667, 0.3333, 0.3793], ["Ga", 0.3333, 0.6667, 0.3793], ["Ga", 0.3333, 0.1667, 0.3793], ["Ga", 0.5, 0.5, 0.3793], ["Ga", 0.6667, 0.8333, 0.3793], ["Ga", 0.5, 0.0, 0.3793], ["Ga", 0.6667, 0.3333, 0.3793], ["Ga", 0.8333, 0.6667, 0.3793], ["Ga", 0.8333, 0.1667, 0.3793], ["N", 0.1667, 0.6667, 0.3656], ["N", 0.3333, 1.0, 0.3656], ["N", 0.1667, 0.1667, 0.3656], ["N", 0.3333, 0.5, 0.3656], ["N", 0.5, 0.8333, 0.3656], ["N", 0.5, 0.3333, 0.3656], ["N", 0.6667, 0.6667, 0.3656], ["N", 0.8333, 1.0, 0.3656], ["N", 0.6667, 0.1667, 0.3656], ["N", 0.8333, 0.5, 0.3656], ["N", 0.0, 0.8333, 0.3656], ["N", 1.0, 0.3333, 0.3656], ["H", 0.3333, 1.0, 0.3437], ["H", 0.1667, 0.1667, 0.3437], ["H", 0.3333, 0.5, 0.3437], ["H", 0.5, 0.8333, 0.3437], ["H", 0.6667, 0.6667, 0.3437], ["H", 0.6667, 0.1667, 0.3437], ["H", 0.8333, 0.5, 0.3437], ["H", 0.0, 0.8333, 0.3437], ["H", 1.0, 0.3333, 0.3437], ["Ga", 0.9979, 0.5018, 0.9966], ["Ga", 0.1672, 0.8342, 0.998], ["Ga", 0.995, 0.9938, 0.0019], ["Ga", 0.1678, 0.3388, 0.999], ["Ga", 0.3335, 0.666, 0.0003], ["Ga", 0.3314, 0.1642, 0.0015], ["Ga", 0.4984, 0.4996, 0.0013], ["Ga", 0.6653, 0.8335, 0.0014], ["Ga", 0.4928, 0.9933, 0.9999], ["Ga", 0.6658, 0.335, 0.0002], ["Ga", 0.8353, 0.6706, 0.0011], ["Ga", 0.8351, 0.1628, 0.0005], ["N", 0.1645, 0.666, 0.0122], ["N", 0.3289, 0.9978, 0.0146], ["N", 0.163, 0.1673, 0.0125], ["N", 0.3351, 0.4997, 0.0147], ["N", 0.498, 0.8312, 0.0145], ["N", 0.4989, 0.3327, 0.0145], ["N", 0.6661, 0.6653, 0.0142], ["N", 0.8325, 0.9997, 0.0162], ["N", 0.6646, 0.1649, 0.0113], ["N", 0.833, 0.5009, 0.0133], ["N", 0.0015, 0.8306, 0.0147], ["N", 0.9982, 0.3352, 0.0123], ["Ga", 0.1659, 0.6667, 0.0546], ["Ga", 0.3319, 0.9989, 0.0558], ["Ga", 0.166, 0.1673, 0.0552], ["Ga", 0.3338, 0.5001, 0.056], ["Ga", 0.4996, 0.8329, 0.0559], ["Ga", 0.5, 0.3335, 0.0561], ["Ga", 0.6667, 0.6666, 0.056], ["Ga", 0.8332, 0.9999, 0.0567], ["Ga", 0.6661, 0.166, 0.0549], ["Ga", 0.8341, 0.5004, 0.0553], ["Ga", 0.0007, 0.8327, 0.056], ["Ga", 1.0, 0.3343, 0.0548], ["N", 0.0, 0.5, 0.0695], ["N", 0.1667, 0.8333, 0.0695], ["N", 0.0, 0.0, 0.0695], ["N", 0.1667, 0.3333, 0.0695], ["N", 0.3333, 0.6667, 0.0695], ["N", 0.3333, 0.1667, 0.0695], ["N", 0.5, 0.5, 0.0695], ["N", 0.6667, 0.8333, 0.0695], ["N", 0.5, 0.0, 0.0695], ["N", 0.6667, 0.3333, 0.0695], ["N", 0.8333, 0.6667, 0.0695], ["N", 0.8333, 0.1667, 0.0695], ["Ga", 0.0, 0.5, 0.1115], ["Ga", 0.1667, 0.8333, 0.1115], ["Ga", 0.0, 0.0, 0.1115], ["Ga", 0.1667, 0.3333, 0.1115], ["Ga", 0.3333, 0.6667, 0.1115], ["Ga", 0.3333, 0.1667, 0.1115], ["Ga", 0.5, 0.5, 0.1115], ["Ga", 0.6667, 0.8333, 0.1115], ["Ga", 0.5, 0.0, 0.1115], ["Ga", 0.6667, 0.3333, 0.1115], ["Ga", 0.8333, 0.6667, 0.1115], ["Ga", 0.8333, 0.1667, 0.1115], ["N", 0.1667, 0.6667, 0.1253], ["N", 0.3333, 1.0, 0.1253], ["N", 0.1667, 0.1667, 0.1253], ["N", 0.3333, 0.5, 0.1253], ["N", 0.5, 0.8333, 0.1253], ["N", 0.5, 0.3333, 0.1253], ["N", 0.6667, 0.6667, 0.1253], ["N", 0.8333, 1.0, 0.1253], ["N", 0.6667, 0.1667, 0.1253], ["N", 0.8333, 0.5, 0.1253], ["N", 0.0, 0.8333, 0.1253], ["N", 1.0, 0.3333, 0.1253], ["Ga", 0.1667, 0.6667, 0.1673], ["Ga", 0.3333, 1.0, 0.1673], ["Ga", 0.1667, 0.1667, 0.1673], ["Ga", 0.3333, 0.5, 0.1673], ["Ga", 0.5, 0.8333, 0.1673], ["Ga", 0.5, 0.3333, 0.1673], ["Ga", 0.6667, 0.6667, 0.1673], ["Ga", 0.8333, 1.0, 0.1673], ["Ga", 0.6667, 0.1667, 0.1673], ["Ga", 0.8333, 0.5, 0.1673], ["Ga", 0.0, 0.8333, 0.1673], ["Ga", 1.0, 0.3333, 0.1673], ["N", 0.0, 0.5, 0.181], ["N", 0.1667, 0.8333, 0.181], ["N", 0.0, 0.0, 0.181], ["N", 0.1667, 0.3333, 0.181], ["N", 0.3333, 0.6667, 0.181], ["N", 0.3333, 0.1667, 0.181], ["N", 0.5, 0.5, 0.181], ["N", 0.6667, 0.8333, 0.181], ["N", 0.5, 0.0, 0.181], ["N", 0.6667, 0.3333, 0.181], ["N", 0.8333, 0.6667, 0.181], ["N", 0.8333, 0.1667, 0.181], ["Ga", 0.0, 0.5, 0.223], ["Ga", 0.1667, 0.8333, 0.223], ["Ga", 0.0, 0.0, 0.223], ["Ga", 0.1667, 0.3333, 0.223], ["Ga", 0.3333, 0.6667, 0.223], ["Ga", 0.3333, 0.1667, 0.223], ["Ga", 0.5, 0.5, 0.223], ["Ga", 0.6667, 0.8333, 0.223], ["Ga", 0.5, 0.0, 0.223], ["Ga", 0.6667, 0.3333, 0.223], ["Ga", 0.8333, 0.6667, 0.223], ["Ga", 0.8333, 0.1667, 0.223], ["N", 0.1667, 0.6667, 0.2368], ["N", 0.3333, 1.0, 0.2368], ["N", 0.1667, 0.1667, 0.2368], ["N", 0.3333, 0.5, 0.2368], ["N", 0.5, 0.8333, 0.2368], ["N", 0.5, 0.3333, 0.2368], ["N", 0.6667, 0.6667, 0.2368], ["N", 0.8333, 1.0, 0.2368], ["N", 0.6667, 0.1667, 0.2368], ["N", 0.8333, 0.5, 0.2368], ["N", 0.0, 0.8333, 0.2368], ["N", 1.0, 0.3333, 0.2368], ["H", 0.3333, 1.0, 0.2587], ["H", 0.1667, 0.1667, 0.2587], ["H", 0.3333, 0.5, 0.2587], ["H", 0.5, 0.8333, 0.2587], ["H", 0.6667, 0.6667, 0.2587], ["H", 0.6667, 0.1667, 0.2587], ["H", 0.8333, 0.5, 0.2587], ["H", 0.0, 0.8333, 0.2587], ["H", 1.0, 0.3333, 0.2587], ["O", 0.327, 0.1628, 0.7303], ["B", 0.2592, 0.3692, 0.9018], ["O", 0.1481, 0.0789, 0.764], ["O", 0.1136, 0.8306, 0.96], ["O", 0.4353, 0.5697, 0.7587], ["Ti", 0.6897, 0.3113, 0.8906], ["Ti", 0.346, 0.0695, 0.7013], ["O", 0.6187, 0.811, 0.644], ["B", 0.5836, 0.9051, 0.6575], ["O", 0.6059, 0.897, 0.7373], ["O", 0.5961, 0.6152, 0.8449], ["B", 0.1393, 0.6748, 0.7897], ["Ti", 0.8117, 0.7518, 0.8564], ["B", 0.3413, 0.4614, 0.6548], ["O", 0.4265, 0.53, 0.8097], ["O", 0.7878, 0.6435, 0.9591], ["O", 0.5448, 0.2292, 0.9145], ["B", 0.2719, 0.7639, 0.706], ["B", 0.8055, 0.019, 0.9002], ["B", 0.5999, 0.3609, 0.6674], ["O", 0.0776, 0.8485, 0.9115], ["B", 0.2431, 0.7269, 0.6527], ["B", 0.2852, 0.1632, 0.7582], ["O", 0.9141, 0.5594, 0.6823], ["O", 0.5562, 0.7782, 0.8185], ["O", 0.463, 0.9843, 0.7839], ["O", 0.8448, 0.4292, 0.9136], ["O", 0.5684, 0.7066, 0.707], ["O", 0.2768, 0.8899, 0.7103], ["O", 0.3533, 0.2478, 0.844], ["O", 0.3494, 0.1707, 0.9625], ["B", 0.212, 0.1638, 0.8462], ["O", 0.5875, 0.9153, 0.6864], ["O", 0.0491, 0.6879, 0.8071], ["O", 0.0039, 0.8517, 0.8639], ["O", 0.9802, 0.526, 0.9576], ["O", 0.953, 0.828, 0.7936], ["O", 0.1131, 0.2858, 0.8994], ["O", 0.7831, 0.7563, 0.676], ["B", 0.9188, 0.3373, 0.655], ["B", 0.0564, 0.1632, 0.8845], ["Ti", 0.3672, 0.5754, 0.7222], ["B", 0.1115, 0.8776, 0.8807], ["O", 0.2189, 0.3691, 0.6423], ["O", 0.6423, 0.3508, 0.6411], ["O", 0.8475, 0.4754, 0.7618], ["O", 0.2366, 0.0713, 0.6726], ["B", 0.3615, 0.5045, 0.7826], ["O", 0.3701, 0.5064, 0.6826], ["O", 0.5305, 0.4992, 0.9592], ["B", 0.8889, 0.1735, 0.7694], ["B", 0.5282, 0.6459, 0.8238], ["O", 0.4757, 0.9837, 0.8621], ["O", 0.673, 0.0138, 0.8336], ["B", 0.4078, 0.8885, 0.938], ["O", 0.8731, 0.2169, 0.6414], ["O", 0.0454, 0.0107, 0.6407], ["O", 0.9505, 0.4662, 0.6395], ["O", 0.7937, 0.1324, 0.9141], ["B", 0.8236, 0.1728, 0.9412], ["O", 0.2208, 0.6906, 0.6813], ["O", 0.6597, 0.391, 0.9612], ["O", 0.4717, 0.5193, 0.6396], ["B", 0.9458, 0.4705, 0.6971], ["O", 0.8506, 0.0991, 0.962], ["O", 0.2788, 0.8345, 0.9245], ["B", 0.9481, 0.7222, 0.8096], ["B", 0.5479, 0.8427, 0.9002], ["O", 0.691, 0.194, 0.8633], ["O", 0.7931, 0.9268, 0.7079], ["O", 0.6868, 0.8514, 0.9632], ["O", 0.7282, 0.3425, 0.7201], ["B", 0.8859, 0.4207, 0.9408], ["O", 0.2459, 0.9252, 0.8734], ["O", 0.5434, 0.2348, 0.6849], ["B", 0.8601, 0.8796, 0.6912], ["O", 0.1962, 0.8096, 0.6414], ["O", 0.3406, 0.4658, 0.8773], ["O", 0.281, 0.7546, 0.7924], ["O", 0.577, 0.3782, 0.8084], ["O", 0.0009, 0.2895, 0.7585], ["O", 0.2902, 0.5137, 0.9192], ["O", 0.4242, 0.9455, 0.9642], ["B", 0.518, 0.3189, 0.7829], ["O", 0.8896, 0.6487, 0.6378], ["O", 0.3308, 0.6434, 0.9616], ["Ti", 0.0221, 0.0156, 0.793], ["B", 0.6638, 0.5169, 0.9588], ["B", 0.1661, 0.8391, 0.9336], ["B", 0.7275, 0.385, 0.7483], ["B", 0.345, 0.9478, 0.8529], ["O", 0.8442, 0.6535, 0.8296], ["O", 0.5977, 0.3311, 0.7595], ["O", 0.191, 0.3885, 0.9611], ["O", 0.2217, 0.4061, 0.7822], ["O", 0.3077, 0.6675, 0.6384], ["O", 0.8292, 0.2871, 0.9536], ["O", 0.0942, 0.5802, 0.768], ["Ti", 0.515, 0.4102, 0.8422], ["B", 0.0923, 0.0081, 0.6673], ["O", 0.5394, 0.104, 0.7226], ["O", 0.6084, 0.4732, 0.6803], ["O", 0.5439, 0.9846, 0.6418], ["O", 0.7591, 0.1604, 0.7655], ["O", 0.8972, 0.0703, 0.7836], ["Ti", 0.5874, 0.0258, 0.7543], ["B", 0.6734, 0.8922, 0.8302], ["O", 0.1549, 0.1347, 0.8729], ["O", 0.3131, 0.9343, 0.8245], ["O", 0.0043, 0.9507, 0.6901], ["O", 0.9193, 0.0714, 0.8808], ["B", 0.6438, 0.8657, 0.7093], ["B", 0.3718, 0.5788, 0.8939], ["B", 0.6112, 0.2301, 0.7097], ["O", 0.206, 0.4138, 0.7312], ["O", 0.6761, 0.9129, 0.8876], ["B", 0.6133, 0.0624, 0.8528], ["O", 0.4567, 0.7132, 0.8882], ["O", 0.7943, 0.7109, 0.8992], ["O", 0.32, 0.7095, 0.7263], ["B", 0.1433, 0.3688, 0.7572], ["O", 0.8431, 0.944, 0.9237], ["O", 0.1284, 0.1084, 0.8229], ["B", 0.2695, 0.5164, 0.9493], ["B", 0.9793, 0.5189, 0.751], ["Ti", 0.4554, 0.2963, 0.9377], ["O", 0.5171, 0.8973, 0.923], ["Ti", 0.599, 0.6343, 0.6735], ["B", 0.9152, 0.5644, 0.6534], ["O", 0.9347, 0.9328, 0.9651], ["B", 0.8211, 0.9535, 0.9547], ["Ti", 0.8876, 0.7971, 0.9295], ["O", 0.6321, 0.4121, 0.8691], ["O", 0.7877, 0.8784, 0.8364], ["B", 0.3556, 0.8919, 0.8006], ["O", 0.0044, 0.5081, 0.7231], ["O", 0.3387, 0.3177, 0.9151], ["O", 0.9331, 0.3535, 0.6838], ["O", 0.3755, 0.2453, 0.7794]]}, "definitions": "The barrier for holes is the channel's valence edge less the insulator's, and that for electrons is the insulator's conduction edge less the channel's. By our own rule, the glass's valence edge passes over one filled level for every 20 anions, which in oxides usually puts it 0.2 to 0.7 eV under the highest, and with nitrogen can put it further. Its conduction edge passes over up to as many empty levels that are spread over fewer than ten atoms.", "run_times": ["r²SCAN and HSE06 on the channel's crystal (4 atoms): 11 s on 16 vCPUs (Intel Xeon).", "melt, quench and vibrations of the glass with PET-MAD, 6 runs (130 atoms): 1,421 to 1,975 s each on 4 vCPUs (Intel Xeon).", "r²SCAN relaxation of the glass in the DFT code, 6 runs (130 atoms): 247 to 1,695 s each on 16 vCPUs (AMD EPYC, Intel Xeon).", "levels of the glass in the DFT code, once with HSE06 and twice with dielectric-dependent PBE0, 6 runs (130 atoms): 277 to 676 s each on 16 vCPUs (AMD EPYC).", "melt and quench of the insulator on the channel with PET-MAD, 10 runs (307 atoms): 823 to 2,162 s each on 16 vCPUs (AMD EPYC, Intel Xeon).", "r²SCAN relaxation of the stack in the DFT code, 10 runs (397 atoms): 432 to 955 s each on 16 vCPUs (AMD EPYC, Intel Xeon)."]}